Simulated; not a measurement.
{"formula": "GeSb4Te7", "space_group": "P-3m1", "property": "Seebeck coefficient against doping and temperature", "of": {"carriers": "electrons"}, "method": {"name": "Boltzmann equation at a constant relaxation time, on r²SCAN's bands with spin–orbit coupling and without rVV10", "program": "The DFT code and BoltzTraP2 26.3.1", "known_error": "In our tests on six undoped semimetals at 300 K, it had the wrong sign in four, and missed the measured coefficients by 9 to 177 μV/K. In later tests with the DFT code on ScAs and WSi₂, whose bands overlap by over 1 eV, it had the right signs, and missed their small coefficients by up to 7 μV/K. In our tests on 18 doped crystals with gaps under 1 eV in r²SCAN, it missed 76 measured coefficients by 24 μV/K in the median, and nine in ten by under 100. Our checks add no k-points between the lines that a note describes, so a value can occasionally be off by several times what they show, above all where many bands cross near an edge, as in a supercell. The valence and conduction bands come so close near the Fermi level that the interpolation may not follow them, which our checks wouldn't show. That can put the mean conductivities about 10% off, the first set's mean coefficients about 10% or 10 μV/K, whichever is more, and the other values perhaps further."}, "notes": ["The undoped values hang on the gap, and the coefficient above all on the assumption that electrons and holes have the same relaxation time.", "Each mass is that of one parabolic band with as many electrons and the same conductivity or Seebeck coefficient. Those are of the electrons alone, and count the undoped crystal's own among them.", "The values without an axis are for grains of all orientations side by side.", "While one sign of carrier conducts, the coefficient depends on how the relaxation time changes with energy, and not on its length. The second set of values has scattering in proportion to the density of states, which in doped crystals missed measurements by more, nearly always falling short, and sometimes had the wrong sign.", "The highest power factor is sought among the dopings of 10¹⁷ to 10²¹ per cm³ that give the coefficient the carriers' own sign, and leave the Fermi level within 0.5 eV of the gap.", "Doping only moves the Fermi level in the static crystal's bands, which is crude at 10²¹ per cm³. Phonon drag and polarons are left out, and whether the crystal can be so doped or so heated isn't calculated.", "The remaining notes are on the crystal's structure and ground state.", "Without spin–orbit coupling, a narrow gap in r²SCAN+rVV10 of a compound of Sb, Te, Hg or Tl can be too wide as well as too narrow.", "With spin–orbit coupling a gap in r²SCAN+rVV10 is usually too narrow, so it needn't be nearer the real one than the gap without."], "caution": "Some of these results are doubtful; see the notes after them.", "structure": {"cell": {"a": 4.27, "c": 24.055}, "sites": [["Ge", "1a", 0, 0, 0], ["Sb", "2d", "1/3", "2/3", 0.1528], ["Sb", "2d", "1/3", "2/3", 0.4176], ["Te", "1b", 0, 0, 0.5], ["Te", "2c", 0, 0, 0.2234], ["Te", "2d", "1/3", "2/3", 0.6533], ["Te", "2d", "1/3", "2/3", 0.9304]], "relaxed_in": "r²SCAN+rVV10", "starting_structure": "a calculated one from the Materials Project"}, "values": {"net_doping_per_cm3": [1e+18, 1e+19, 1e+20, 1e+21], "seebeck_coefficient_microvolt_per_K": {"300 K": [null, -127, -58, -45], "600 K": [47, -79, -126, -75], "900 K": [null, null, -153, -101]}, "seebeck_coefficient_with_scattering_by_density_of_states_microvolt_per_K": {"300 K": [22, null, -8, 3], "600 K": [24, 19, -4, 9], "900 K": [19, 18, null, 7]}, "seebeck_coefficient_by_axis_microvolt_per_K": {"a": {"300 K": [null, -125, -57, null], "600 K": [30, -88, -122, null], "900 K": [35, -3, -149, null]}, "c": {"300 K": [null, -159, null, null], "600 K": [251, null, null, null], "900 K": [null, null, null, null]}}, "conductivity_over_relaxation_time_1e18_per_ohm_m_s": {"300 K": [0.44, 1.5, 7.7, null], "600 K": [1.6, 1.8, 7.1, null], "900 K": [4.0, 4.0, 6.9, null]}, "conductivity_over_relaxation_time_by_axis_1e18_per_ohm_m_s": {"a": {"300 K": [null, 2.1, 11, null], "600 K": [2.2, 2.5, 10, null], "900 K": [5.3, 5.3, 9.5, null]}, "c": {"300 K": [null, 0.18, 1.1, null], "600 K": [0.38, 0.33, null, null], "900 K": [null, null, null, null]}}, "undoped_seebeck_coefficient_microvolt_per_K": {"300 K": 22, "600 K": 64, "900 K": null}, "undoped_seebeck_coefficient_with_scattering_by_density_of_states_microvolt_per_K": {"300 K": null, "600 K": 24, "900 K": 19}, "undoped_seebeck_coefficient_by_axis_microvolt_per_K": {"a": {"300 K": null, "600 K": 46, "900 K": 39}, "c": {"300 K": null, "600 K": 269, "900 K": null}}, "undoped_conductivity_over_relaxation_time_1e18_per_ohm_m_s": {"300 K": null, "600 K": 1.6, "900 K": 4.0}, "undoped_conductivity_over_relaxation_time_by_axis_1e18_per_ohm_m_s": {"a": {"300 K": null, "600 K": 2.2, "900 K": 5.3}, "c": {"300 K": null, "600 K": 0.4, "900 K": null}}, "undoped_carriers_of_each_sign_per_cm3": {"300 K": 7.5e+17, "600 K": 6.3e+18, "900 K": 2.4e+19}, "fermi_level_above_the_conduction_band_bottom_eV": {"300 K": [0.0, 0.07, 0.2, 0.48], "600 K": [-0.01, 0.03, 0.17, 0.46], "900 K": [0.0, 0.01, 0.13, 0.42]}, "conductivity_mass_in_electron_masses": {"300 K": [0.13, 0.19, 0.36, null], "600 K": [0.26, 0.28, 0.4, null], "900 K": [0.38, 0.39, 0.45, null]}, "seebeck_mass_in_electron_masses": {"300 K": [null, 0.24, 0.42, 1.5], "600 K": [0.33, 0.35, 0.53, 1.3], "900 K": [null, null, 0.67, 1.2]}, "highest_power_factor_over_relaxation_time_1e10_W_per_m_K2_s": {"300 K": null, "600 K": null, "900 K": null}, "doping_at_that_power_factor_per_cm3": {"300 K": null, "600 K": null, "900 K": null}, "seebeck_coefficient_at_that_power_factor_microvolt_per_K": {"300 K": null, "600 K": null, "900 K": null}, "with_a_coefficient_of_at_least_100_microvolt_per_K": {"highest_power_factor_over_relaxation_time_1e10_W_per_m_K2_s": {"300 K": null, "600 K": null}, "doping_at_that_power_factor_per_cm3": {"300 K": null, "600 K": null}, "seebeck_coefficient_at_that_power_factor_microvolt_per_K": {"300 K": null, "600 K": null}}, "gap_of_these_bands_eV": 0.02}, "ground_state": {"method": "r²SCAN+rVV10", "program": "dft", "energy_above_hull_meV_per_atom": 2, "magnetic_order": "none"}, "notes_on_the_results": {"notes": ["The undoped crystal's own electrons and holes change the coefficient by 10 μV/K or more up to 10¹⁸ per cm³ at 300 K, up to 10¹⁹ at 600 K and up to 10²⁰ at 900 K, and the second set's often at heavier doping and lower temperature too. Those values, of which some even have their sign reversed, hang on the gap, and on giving electrons and holes the same relaxation time. r²SCAN usually makes a gap too narrow. HSE06 gives these bands a gap of 0.10 eV.", "The bands have a gap of 0.02 eV, against a gap of 0.32 eV without spin–orbit coupling. A narrow gap or an overlap can change much with the method, and these results with it.", "The sums count the calculated bands' states within 1.2 eV of the band edges, with BoltzTraP2's limit on the Fermi function's argument (fd._FD_XMAX) set to 60. For the second set, our script finds the mean squared velocity at each energy in bins of 0.005 meV, on up to eight randomly shifted k-meshes.", "BoltzTraP2 interpolated the bands from 866 k-points that symmetry leaves distinct, and misses further points near the edges by about 1 meV. The crystal's lattice planes lie up to 24.1 Å apart, so each k-point near a band edge was put on a line of 16 across the zone, at right angles to those planes. As a check, the sums were repeated with lines of half as many, and with a Fourier series that is smoother from one line to the next, and on a coarser mesh of the interpolated bands, each time with other random shifts. That changes the given tables of Seebeck coefficients and conductivities by 5% or less, with a coefficient's size taken as at least 86 μV/K and at most 500. Any that it changes by over 5%, or doesn't give, is null, as is an axis's coefficient wherever its conductivity is. So is any mass or power factor that rests on one, or itself changes by over 10%, or whose best doping isn't settled."]}, "run_times": {"this_property": ["r²SCAN single point, 2 runs (12 atoms): 7 s (27 k-points) and 13 s (144 k-points) on 4 vCPUs (AMD EPYC).", "r²SCAN single point with band energies, 2 runs (12 atoms, 144 k-points): 7 s (bands at 38 k-points) and 11 s (bands at 72 k-points) on 16 vCPUs (AMD EPYC).", "r²SCAN single point with band energies, 3 runs (12 atoms, 144 k-points): from 14 s (bands at 15 k-points) to 17 s (bands at 12 k-points) on 4 vCPUs (AMD EPYC), summing to 46 s.", "r²SCAN+SOC single point with band energies, 8 runs (12 atoms, 98 k-points): from 15 s (bands at 10 k-points) to 4.6 min (bands at 183 k-points) on 16 vCPUs, summing to 15 min.", "BoltzTraP2, band interpolation and Boltzmann transport, 4 runs (12 atoms, 13 bands): from 43 s (438 irreducible k-points) to 91 s (866 irreducible k-points) on 4 vCPUs (Intel Xeon), summing to 4.5 min.", "Together these used 4.5 vCPU-hours."]}}